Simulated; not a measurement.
{"material": "amorphous SiO₂/largely crystalline HfO₂ with an oxide layer of 75% Sm and 25% Ti", "family": "dipole layers between amorphous silica and largely crystalline hafnia", "design": {"dopant": "Ti", "codopant": "Sm", "share": 75}, "added_cations_1e14_per_cm2": {"Sm": 5.44, "Ti": 1.81}, "method": "Learned potentials made this structure. NEP89 quenched the two films, and PET-MAD relaxed them, and then, with every mass set to 25 u, melted the middle of the stack at 5000 K, held it at 3200 K for 4.5 ps, cooled it to 1400 K in 9 ps and then to 100 K, and relaxed it. r²SCAN in our DFT code at 500 eV (PAW, Γ point, dipole correction) then relaxed it for up to 12 steps, towards 0.12 eV/Å. Atoms tagged 0 stayed where the potentials put them, and those tagged 2 moved as one body. The undoped stacks' and crystalline oxides' values were calculated beforehand in our DFT code, with the same PAW files. A threshold shift is the vacuum step of a blank, which is the same stack with a layer of HfO₂, less this stack's. The learned potential is poor for open 4f shells, so it melted Y in place of Sm, and only the DFT relaxation tells the two apart. There Sm is trivalent, with its 4f electrons held in the core, so their levels are left out of the gap.", "check_against_measurements": "This method missed its check: for six elements, differences between mean shifts were 0.32 V off, where 0.25 was allowed and predicting no change gives 0.44. That supports a large change's direction, and not its size. The other quantities are unchecked. No measured shift was compared for Sm. Measured with Ti alone, in other stacks: about +0.25 V for 1 nm of its oxide (Maeng et al., Applied Physics Letters 96, 082905, 2010).", "limits": "There is no silicon channel, gate metal or fixed charge, and the layer was put at the interface by hand. The potentials have no explicit long-range electrostatics. PET-MAD's energies favour large dipoles more than r²SCAN's do, so it probably exaggerates differences between layers. The slab's free faces can set its gap. The melt's height is fixed by an assumed volume for each oxide, which the added thickness mostly repeats.", "note": "This is one small glass. Its step scatters from glass to glass by 0.6 to 1.2 V, depending on the layer, so only the mean of many is a prediction. A state's shares are as our DFT code divides it among the atoms, and another division would give other shares.", "caution": "Some of these results are doubtful; see the notes after them.", "zero_of_the_shifts": "The blank only adds HfO₂ to HfO₂, which should shift nothing, yet its vacuum step lies 0.26 ± 0.05 V from that of the stack with no layer, for an unknown cause. So the zero of these shifts is unsure by about that much, and those from the blank were mostly more negative than the measured ones.", "threshold_shift_of_all_cells_V": {"mean": -0.375, "standard_error": 0.073, "cells": 128, "mean_from_the_stack_with_no_layer": -0.11}, "r2SCAN": {"vacuum_step_hafnia_less_silica_eV": -1.13, "slab_gap_eV": 3.764, "highest_filled_state_shares": {"O": 0.95, "Si": 0.0, "Hf": 0.04, "Sm": 0.01, "Ti": 0.0}, "lowest_empty_state_shares": {"O": 0.19, "Si": 0.01, "Hf": 0.01, "Sm": 0.02, "Ti": 0.78}, "threshold_shift_V": -1.255, "largest_force_left_eV_per_angstrom": 0.071, "dopants": {"Sm": {"effective_coordination_number": 6.05, "oxygen_bond_angstrom": 2.36, "share_of_its_oxygens_on_Si": 0.28, "share_of_its_oxygens_on_Hf": 0.69}, "Ti": {"effective_coordination_number": 4.38, "oxygen_bond_angstrom": 1.884, "share_of_its_oxygens_on_Si": 0.44, "share_of_its_oxygens_on_Hf": 0.33}}, "Si_O_Si_bridges": 41, "oxygens_on_one_Si": 14, "O_O_bonds": 0}, "structure_from_the_learned_potentials": {"cell_angstrom": [10.5, 10.5, 29.0], "elements": "O Si Si Si O O O Si O O O Si Si O Si O Si Si Si O Si O O Si O O O Si Si O O O O O Si O O Si O O Si O O O O Si O O Si O O O O Si O Si O O O Si Si O O Si O O O O O O O O Hf O O Hf O O O O Hf O O Hf Hf O Hf O O O Hf O Hf O O O O O Hf O Hf O O O Hf O O Hf O O Hf Hf O O Hf O O O O Hf Hf O O O O Hf O Hf O O Hf O O O Hf O O O Hf O Hf O O Hf O O O O Sm O Sm O O O Ti O Sm O Sm Sm O Sm O O Ti", "tags": "111000111110010001101110010110011100010110000011001010110000011100100001212122111212211222111112212121112212111121222211221111222212112222221121111111111111111111111", "positions_angstrom": [[3.167, 5.263, 14.072], [2.278, 4.319, 13.116], [6.619, 7.075, 9.118], [1.159, 3.825, 5.888], [6.919, 7.622, 5.904], [6.469, 1.469, 6.126], [10.364, 4.216, 9.851], [0.128, 4.17, 11.427], [5.255, 0.223, 14.735], [7.894, 2.41, 10.435], [1.806, 10.254, 10.333], [8.874, 3.632, 6.214], [10.361, 4.846, 8.389], [7.158, 1.96, 15.355], [3.841, 4.795, 5.692], [1.033, 4.197, 7.475], [7.846, 0.888, 6.803], [8.069, 0.845, 9.994], [3.403, 10.472, 10.043], [4.77, 3.497, 5.293], [8.691, 5.365, 13.58], [0.419, 2.642, 11.804], [7.134, 5.108, 13.045], [8.081, 8.376, 6.788], [1.217, 0.791, 8.125], [9.07, 6.835, 14.018], [1.856, 8.238, 7.306], [4.167, 2.965, 11.018], [0.507, 10.456, 9.351], [8.982, 2.022, 6.507], [10.392, 9.069, 8.758], [5.619, 3.345, 11.602], [6.119, 7.876, 10.456], [5.707, 8.872, 12.986], [2.26, 1.358, 7.022], [3.602, 4.779, 7.291], [3.718, 9.927, 8.516], [0.534, 1.956, 13.295], [2.317, 4.683, 5.1], [9.218, 4.754, 12.04], [4.85, 9.182, 14.416], [7.567, 8.204, 8.347], [1.594, 2.268, 5.874], [10.159, 4.002, 5.262], [4.715, 6.122, 5.371], [6.066, 3.047, 6.176], [3.188, 9.091, 14.414], [4.348, 9.638, 11.026], [0.318, 7.854, 7.781], [0.245, 6.421, 8.555], [9.695, 0.55, 10.117], [8.157, 9.908, 6.247], [1.226, 8.5, 16.253], [4.162, 3.597, 8.234], [1.265, 5.11, 12.108], [5.874, 9.22, 11.361], [7.372, 3.883, 5.652], [3.384, 2.216, 7.835], [7.768, 0.681, 8.388], [3.17, 9.232, 7.139], [5.41, 7.195, 6.38], [3.973, 3.991, 9.763], [7.184, 5.67, 9.767], [5.543, 1.652, 15.416], [5.585, 6.609, 7.895], [2.811, 0.039, 6.246], [3.157, 3.345, 12.188], [9.612, 7.793, 6.661], [8.996, 4.578, 7.536], [4.389, 8.449, 6.448], [5.712, 3.369, 7.748], [9.226, 4.312, 14.663], [4.377, 10.461, 23.471], [9.792, 8.591, 20.025], [5.849, 10.462, 22.087], [3.116, 10.468, 19.827], [3.084, 8.719, 23.844], [8.369, 6.96, 21.892], [6.984, 0.12, 18.376], [4.388, 1.514, 19.798], [8.489, 3.451, 16.272], [8.372, 3.461, 21.893], [2.031, 3.359, 18.136], [4.377, 3.462, 23.474], [6.961, 5.214, 22.378], [7.255, 8.62, 20.118], [0.837, 5.281, 18.274], [5.844, 6.963, 22.084], [0.278, 1.711, 23.895], [0.277, 8.713, 23.897], [7.312, 4.19, 11.081], [9.857, 3.865, 17.778], [8.679, 3.552, 19.772], [7.195, 1.843, 20.33], [4.378, 9.016, 19.308], [3.123, 10.463, 21.886], [5.525, 8.71, 23.9], [9.894, 5.224, 19.922], [9.629, 3.461, 23.475], [4.976, 6.67, 18.716], [1.71, 5.216, 22.372], [4.91, 3.809, 18.927], [1.528, 5.279, 16.378], [4.977, 1.673, 16.936], [1.714, 1.714, 22.371], [0.593, 6.965, 22.082], [5.134, 8.113, 15.649], [6.964, 1.712, 22.38], [1.904, 1.729, 20.266], [9.597, 1.714, 19.655], [6.0, 1.875, 18.695], [8.586, 6.912, 19.689], [5.849, 3.463, 22.087], [7.272, 5.2, 20.137], [1.713, 8.714, 22.37], [0.598, 10.464, 22.081], [0.275, 5.213, 23.897], [5.522, 5.213, 23.9], [1.976, 8.671, 20.277], [3.181, 3.309, 19.799], [9.627, 6.962, 23.474], [8.375, 10.456, 21.894], [2.286, 5.221, 20.072], [7.892, 9.55, 15.762], [9.528, 1.643, 13.749], [8.562, 10.351, 19.693], [3.121, 3.464, 21.89], [9.632, 10.46, 23.473], [8.335, 5.214, 23.848], [8.338, 1.714, 23.849], [0.714, 8.669, 18.508], [3.081, 5.218, 23.843], [1.417, 3.253, 14.069], [9.791, 10.034, 18.035], [6.962, 8.712, 22.377], [3.117, 6.972, 21.888], [0.596, 3.464, 22.082], [3.085, 1.715, 23.843], [4.374, 6.964, 23.472], [5.525, 1.712, 23.9], [3.432, 7.168, 19.788], [2.214, 7.063, 18.224], [8.335, 8.712, 23.85], [6.042, 5.188, 17.894], [7.354, 3.367, 18.127], [10.263, 9.918, 14.882], [1.879, 1.196, 15.999], [10.084, 6.966, 17.953], [2.87, 6.998, 15.974], [1.919, 10.332, 18.294], [5.437, 4.893, 14.52], [4.706, 2.875, 14.725], [6.962, 4.831, 16.06], [1.51, 0.683, 13.391], [1.649, 10.219, 14.998], [7.042, 10.34, 10.888], [0.526, 1.53, 17.984], [4.421, 5.206, 16.491], [6.12, 8.609, 17.935], [9.466, 8.037, 15.79], [3.873, 1.499, 10.413], [2.804, 3.439, 16.032], [7.445, 6.854, 17.949], [9.426, 1.639, 16.456], [8.784, 0.528, 15.166]]}, "structure_after_r2SCAN": {"cell_angstrom": [10.5, 10.5, 29.0], "elements": "O Si Si Si O O O Si O O O Si Si O Si O Si Si Si O Si O O Si O O O Si Si O O O O O Si O O Si O O Si O O O O Si O O Si O O O O Si O Si O O O Si Si O O Si O O O O O O O O Hf O O Hf O O O O Hf O O Hf Hf O Hf O O O Hf O Hf O O O O O Hf O Hf O O O Hf O O Hf O O Hf Hf O O Hf O O O O Hf Hf O O O O Hf O Hf O O Hf O O O Hf O O O Hf O Hf O O Hf O O O O Sm O Sm O O O Ti O Sm O Sm Sm O Sm O O Ti", "tags": "111000111110010001101110010110011100010110000011001010110000011100100001212122111212211222111112212121112212111121222211221111222212112222221121111111111111111111111", "positions_angstrom": [[3.222, 5.033, 13.976], [2.33, 4.093, 13.029], [6.651, 7.04, 9.081], [1.159, 3.825, 5.888], [6.919, 7.622, 5.904], [6.469, 1.469, 6.126], [10.392, 4.088, 9.775], [0.226, 3.965, 11.324], [5.392, -0.012, 14.68], [7.899, 2.35, 10.433], [1.849, 10.285, 10.326], [8.874, 3.632, 6.214], [10.361, 4.846, 8.389], [7.316, 1.746, 15.219], [3.841, 4.795, 5.692], [1.033, 4.197, 7.475], [7.846, 0.888, 6.803], [8.09, 0.795, 9.982], [3.455, 10.457, 10.042], [4.77, 3.497, 5.293], [8.888, 5.234, 13.459], [0.507, 2.432, 11.662], [7.326, 5.108, 12.91], [8.081, 8.376, 6.788], [1.217, 0.791, 8.125], [9.344, 6.686, 13.847], [1.856, 8.238, 7.306], [4.276, 2.912, 10.982], [0.532, 10.45, 9.354], [8.982, 2.022, 6.507], [10.392, 9.069, 8.758], [5.68, 3.439, 11.594], [6.101, 7.803, 10.399], [5.824, 8.722, 12.874], [2.26, 1.358, 7.022], [3.602, 4.779, 7.291], [3.718, 9.927, 8.516], [0.603, 1.728, 13.153], [2.317, 4.683, 5.1], [9.35, 4.578, 11.947], [4.971, 8.978, 14.28], [7.567, 8.204, 8.347], [1.594, 2.268, 5.874], [10.159, 4.002, 5.262], [4.715, 6.122, 5.371], [6.066, 3.047, 6.176], [3.32, 8.891, 14.251], [4.372, 9.581, 11.021], [0.318, 7.854, 7.781], [0.245, 6.421, 8.555], [9.71, 0.517, 10.116], [8.157, 9.908, 6.247], [1.371, 8.323, 16.141], [4.162, 3.597, 8.234], [1.38, 4.896, 11.977], [5.91, 9.149, 11.287], [7.372, 3.883, 5.652], [3.384, 2.216, 7.835], [7.768, 0.681, 8.388], [3.17, 9.232, 7.139], [5.41, 7.195, 6.38], [3.983, 3.968, 9.77], [7.28, 5.652, 9.694], [5.71, 1.447, 15.278], [5.585, 6.609, 7.895], [2.811, 0.039, 6.246], [3.229, 3.099, 12.156], [9.612, 7.793, 6.661], [8.996, 4.578, 7.536], [4.389, 8.449, 6.448], [5.712, 3.369, 7.748], [9.379, 4.142, 14.519], [4.659, 10.221, 23.317], [10.057, 8.363, 19.912], [6.131, 10.222, 21.932], [3.365, 10.229, 19.674], [3.366, 8.479, 23.69], [8.651, 6.721, 21.738], [7.228, -0.065, 18.237], [4.628, 1.278, 19.626], [8.678, 3.226, 16.123], [8.654, 3.222, 21.739], [2.257, 3.154, 18.036], [4.659, 3.222, 23.32], [7.243, 4.975, 22.224], [7.517, 8.381, 19.964], [1.071, 5.029, 18.184], [6.126, 6.723, 21.93], [0.56, 1.472, 23.74], [0.559, 8.473, 23.743], [7.416, 4.172, 11.005], [10.058, 3.62, 17.643], [8.902, 3.32, 19.616], [7.403, 1.662, 20.177], [4.596, 8.787, 19.094], [3.405, 10.223, 21.732], [5.807, 8.471, 23.746], [10.139, 4.969, 19.801], [9.911, 3.222, 23.321], [5.24, 6.443, 18.575], [1.992, 4.976, 22.218], [5.155, 3.591, 18.793], [1.65, 5.03, 16.261], [5.132, 1.529, 16.792], [1.996, 1.474, 22.217], [0.875, 6.725, 21.928], [5.283, 7.842, 15.428], [7.246, 1.472, 22.226], [2.157, 1.485, 20.11], [9.795, 1.46, 19.552], [6.235, 1.663, 18.54], [8.835, 6.686, 19.538], [6.131, 3.223, 21.933], [7.522, 4.977, 19.958], [1.995, 8.474, 22.216], [0.88, 10.224, 21.927], [0.557, 4.974, 23.743], [5.804, 4.973, 23.746], [2.24, 8.433, 20.132], [3.44, 3.073, 19.664], [9.909, 6.723, 23.32], [8.657, 10.216, 21.74], [2.546, 4.994, 19.943], [7.947, 9.338, 15.678], [9.596, 1.427, 13.603], [8.79, 10.091, 19.551], [3.403, 3.224, 21.736], [9.914, 10.22, 23.319], [8.617, 4.975, 23.694], [8.62, 1.474, 23.695], [0.962, 8.432, 18.386], [3.363, 4.978, 23.689], [1.454, 3.02, 13.947], [9.979, 9.747, 17.879], [7.244, 8.473, 22.223], [3.399, 6.732, 21.734], [0.878, 3.225, 21.928], [3.367, 1.475, 23.689], [4.656, 6.724, 23.318], [5.807, 1.472, 23.746], [3.688, 6.938, 19.629], [2.439, 6.821, 18.089], [8.617, 8.472, 23.696], [6.266, 4.963, 17.743], [7.573, 3.15, 17.955], [10.346, 9.684, 14.755], [2.05, 0.903, 15.812], [10.33, 6.718, 17.885], [3.022, 6.78, 15.797], [2.163, 10.073, 18.146], [5.582, 4.718, 14.305], [4.888, 2.62, 14.507], [7.152, 4.613, 15.897], [1.566, 0.448, 13.225], [1.751, 9.965, 14.826], [7.073, 10.27, 10.843], [0.732, 1.304, 17.853], [4.615, 4.97, 16.371], [6.35, 8.431, 17.629], [9.569, 7.77, 15.783], [4.074, 1.448, 10.338], [3.019, 3.178, 15.897], [7.734, 6.645, 17.734], [9.575, 1.403, 16.295], [8.895, 0.287, 15.04]]}, "notes_on_the_results": {"known_limit": "Where our DFT code holds a lanthanide's 4f shell in the core, it uses pslibrary's PAW files with an added f projector. That projector was set by agreement with VASP, so a repeat in VASP isn't wholly independent. "}, "run_times": ["melt and quench of 2 cells with the learned potential PET-MAD, 64 runs (165 atoms): 2,816 to 5,030 s each on 4 vCPUs (AMD EPYC, Intel Xeon).", "r²SCAN relaxation in our DFT code, 128 runs (165 atoms): 167 to 1,316 s each on 16 vCPUs (AMD EPYC, Intel Xeon).", "HSE06 single point in our DFT code, 4 runs (165 atoms): 504 to 948 s each on 16 vCPUs (AMD EPYC, Intel Xeon)."]}